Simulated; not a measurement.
{"step": "SiH3Cl* → SiH2Cl* + H*", "covered_by": "(Cp)*, 3 in the cell, or 1.9 a nm²", "abbreviations": {"Cp": "cyclopentadienyl, C5H5"}, "face": "CoSi(100)", "about": "Part of a network of reactions for the thermal atomic layer deposition of CoSi on itself. The slab was cut from the crystal at rev-vdW-DF2's lattice (a = 4.419 Å), and is 7.5 Å thick, with its lowest 50% of atoms held and Co and Si outermost. In rev-vdW-DF2 it had the lowest surface energy, by only 1 to 3%, of 29 endings of 6 low-index faces that aren't polar, each in its smallest cell, at chemical potentials midway between those of the film's equilibria with its two neighbouring solids. In rev-vdW-DF2's tests of this slab with Cl, CO and an adatom, a finer k-mesh than the energies' moved an energy of adsorption by up to 0.008 eV (0.5%), a wider cell (where the site was the same) by 0.005 eV (0.3%), and more held layers by 0.01 eV (0.7%), where the percentages are of those energies' mean size. The clean slab has no moment in rev-vdW-DF2, but r²SCAN+rVV10 has a magnetic state that is 20 meV an atom lower, which isn't used.", "method": "Plane-wave PAW DFT in our DFT code. rev-vdW-DF2 made the structures and vibrations, from starts that learned potentials proposed, and r²SCAN+rVV10, optB88-vdW and RPBE are single points on those structures. optB88-vdW is close kin to rev-vdW-DF2, so their agreement shows little. RPBE has no dispersion, so it binds large fragments too weakly, to the slab and to each other. A star marks what is adsorbed. Energies are electronic, with no zero-point energy unless they say so. PET-MAD ran with D3 dispersion. The slab is Co64Si64, with its lowest 64 atoms held, in a cell of 1.56 nm² by 25 Å, with a dipole correction. Its k-mesh is 2×2 shifted for structures and 2×2 shifted for energies, which are extrapolated from a Gaussian smearing of 0.2 eV. Each energy had a search for lower electronic states. rev-vdW-DF2's also tested for a magnet, and the other methods have spin only where it found one. In a bond or a structure the slab's atoms are marked (s) and the layer's (l), and z is from the slab's highest atom under the layer alone. Atoms count as bonded within 1.22 times the sum of their covalent radii plus 0.1 Å, and hollows of different stacking aren't told apart. Wavenumbers are with the slab held still, so by the reduced mass the stretch of a bond to one of its atoms is too low, by up to about half where that atom is much the lighter. The layer is held still too, so the stretch of a heavy atom's bond to one of its light atoms can be several times too low. The layer's copies are spectators, and whatever the equation names is added to them. Every structure has that same count, which stay whole on the slab but are arranged anew, and its energy is taken against the layer alone, as its own search arranged it, which needn't be the lowest way. What is added can squeeze the spectators into the rest of a small cell, which can cost more than on a wide face at this coverage. Only a metal atom that is added, bare or in a complex, may bond to spectators, and not if one of its ligands is their like. Any other bond to one counts as another species, and so as another step. Whether such a layer would form, or last at a process's temperature, isn't tested here. Each reactant and product is at its lowest found, in a cell of its own with the whole layer. But SiH3Cl* was sought by landing the free molecule, so a lower form may lie behind a barrier. A path may pass through such a form, and the values still count from the given one.", "the_layer_alone_in_rev-vdW-DF2": {"copies_by_their_bonds": {"C to 1 Co (×2); C to 1 Si": 3}}, "search": "The learned potential PET-MAD began 18 scans and 40 guesses with the bonds half made, tried tops in 80 further arrangements of the spectators, and refined the lowest. DFT tried 3 of its lowest paths, and a lower one may exist. Moves between sites, of the spectators too, are taken to be faster than the step.", "known_errors": ["Against 15 barriers of small molecules on Ru, Rh, Ir and NiAl, derived from measurements (three are those of functionals that match molecular beams, one of them RPBE), the mean absolute error was 0.41 eV (46% of the mean size) in rev-vdW-DF2, 0.50 (55%) in r²SCAN+rVV10, 0.35 (39%) in optB88-vdW and 0.16 (18%) in RPBE. On average rev-vdW-DF2 put the 7 from the gas 0.56 eV (77%) too low, the 5 splittings on the surface 0.29 eV (31%) too low and the 3 recombinations 0.28 eV (22%) too high. In rev-vdW-DF2, 29 differences between them of over 0.2 eV (0.87 on average) were 58% off, and 86% had the right sign. So rev-vdW-DF2 missed our pass mark (0.2 eV and 25%, with differences under 50% off and 85% right in sign). RPBE met it. Trends between faces are barely tested. No measured case had a halogen, a precursor or a large ligand, or was on Mo or a silicide.", "That check is of clean faces. Among spectators only two values were checked, water's binding among O on Ru and CO's barrier to burning among O on Rh (with 0.44 of a layer, against the measured 0.5), and the mean absolute error was 0.18 eV (20% of the mean size) in rev-vdW-DF2, 0.33 (37%) in r²SCAN+rVV10, 0.18 (21%) in optB88-vdW and 0.27 (30%) in RPBE. These are too few for a pass.", "A lower arrangement may exist. A fragment that is no step's reactant has seldom had such a start.", "Of 161 random states and tops on covered faces, a search twice as long from another seed found one lower by over 0.1 eV for 29 (18%), by 1.12 eV at most, and only a higher one for 25. It found one for 1 of the 2 that had none.", "In 14 random cases with no spin in the narrower cells, VASP's r²SCAN+rVV10 gave the saddles' heights over their two ends within 0.008 eV of this program's on average (1.0% of their mean size), and 0.04 eV at worst."], "outcome": "The top is a saddle that was converged on DFT's forces, with a negative curvature along its mode. DFT relaxations from its two sides gave the structures before and after it. Those could stop at 0.05 eV/Å, so either may be a shelf and no true minimum.", "top_above_the_reactants_eV": {"covered": {"rev-vdW-DF2": 0.47, "r²SCAN+rVV10": 0.53, "optB88-vdW": 0.48, "RPBE": 0.4, "range": "0.13 eV, 28% of their mean size (0.06 eV without RPBE)"}}, "top_above_the_free_molecule_eV": {"covered": {"rev-vdW-DF2": -1.22, "r²SCAN+rVV10": -1.37, "optB88-vdW": -1.15, "RPBE": -0.32, "range": "1.05 eV, 103% of their mean size (0.22 eV without RPBE)", "signs": "agree"}, "clean": {"rev-vdW-DF2": -1.22, "r²SCAN+rVV10": -1.4, "optB88-vdW": -1.12, "RPBE": -0.39}}, "top_above_the_products_eV": {"covered": {"rev-vdW-DF2": 0.58, "r²SCAN+rVV10": 0.72, "optB88-vdW": 0.5, "RPBE": 0.53, "range": "0.22 eV, 38% of their mean size (0.22 eV without RPBE)"}, "clean": {"rev-vdW-DF2": 0.52, "r²SCAN+rVV10": 0.63, "optB88-vdW": 0.41, "RPBE": 0.43}}, "reaction_energy_eV": {"covered": {"rev-vdW-DF2": -0.11, "r²SCAN+rVV10": -0.19, "optB88-vdW": -0.02, "RPBE": -0.13, "range": "0.17 eV, 151% of their mean size (0.17 eV without RPBE)", "signs": "too near zero to tell"}}, "rise_of_the_top_from_the_clean_face_eV": {"rev-vdW-DF2": 0.01, "r²SCAN+rVV10": 0.03, "optB88-vdW": -0.03, "RPBE": 0.07, "range": "0.10 eV, of values near zero (0.06 eV without RPBE)", "signs": "too near zero to tell"}, "entrance": "PET-MAD pressed the molecule through the layer onto the slab and lifted it off in several ways, and DFT relaxed only the highest point of the lowest one or two, with the height of its centre held and springs that keep its bonds from stretching far, which can raise it. A point whose layer then moved by over 0.8 Å is passed over, so the easiest way in may be lower. It lay 4.0 Å from the slab, and at -0.21 eV against the free molecule in rev-vdW-DF2. So no clear barrier over the gas was seen, but the potential may hide one further in.", "rates": {"about": "By transition-state theory, at kT/h over the highest in free energy of the top and the two sides, with no tunnelling, diffusion or count of equivalent paths. Where two fragments meet, a constant is per site, and is to be multiplied by both coverages. The adsorbate's atoms vibrate harmonically on a rigid slab, with imaginary modes and those under 50 cm⁻¹ raised to that, which understates the entropy of what is loosely bound. They leave out the layer's own vibrations and the entropy of its arrangements.", "°C": [200, 300, 400], "forward": {"rev-vdW-DF2_zero_point_change_to_the_top_eV": -0.08, "rev-vdW-DF2_prefactor_over_the_top_at_300_°C_per_s": "1.8e+13", "log10_rate_constant_per_s": {"rev-vdW-DF2": [9.0, 9.8, 10.4], "r²SCAN+rVV10": [8.4, 9.3, 10.0], "optB88-vdW": [8.9, 9.7, 10.3], "RPBE": [9.7, 10.4, 10.9], "range": [1.3, 1.1, 0.9], "range_without_RPBE": [0.6, 0.5, 0.4]}}, "backward": {"rev-vdW-DF2_zero_point_change_to_the_top_eV": -0.02, "rev-vdW-DF2_prefactor_over_the_top_at_300_°C_per_s": "7.4e+12", "log10_rate_constant_per_s": {"rev-vdW-DF2": [6.8, 7.9, 8.7], "r²SCAN+rVV10": [5.4, 6.7, 7.6], "optB88-vdW": [7.6, 8.6, 9.3], "RPBE": [7.4, 8.4, 9.1], "range": [2.2, 1.9, 1.7], "range_without_RPBE": [2.2, 1.9, 1.7]}}, "from_the_gas": {"about": "Of an ideal gas that is trapped at every collision, and then either leaves or takes this step, on 15 sites a nm². It assumes a free way to where the path begins, which may be a ready hole in the layer, so the real chance may be orders of magnitude lower.", "collisions_per_site_and_s_at_10_Pa": [9900.0, 9000.0, 8300.0], "log10_chance_per_collision_if_the_way_in_is_free": {"rev-vdW-DF2": [0.0, 0.0, 0.0], "r²SCAN+rVV10": [0.0, 0.0, 0.0], "optB88-vdW": [0.0, 0.0, 0.0], "RPBE": [-0.2, -0.5, -0.8], "range": [0.2, 0.5, 0.8], "range_without_RPBE": [0.0, 0.0, 0.0]}}}, "in_rev-vdW-DF2": {"apart": {"SiH3Cl*": "Si to 1 Co; H to 1 Co; Cl to 1 Co", "H*": "H to 1 Co", "SiH2Cl*": "Si to 2 Co and 2 Si; H to 1 Co"}, "along_the_path": {"before": {"eV_against_the_top_on_the_structures_mesh": -0.32, "parting_Si1–H4_Å": 1.83, "bonded": "Si to 1 Co; H to 1 Co; Cl to 1 Co"}, "top": {"eV_against_the_top_on_the_structures_mesh": 0.0, "parting_Si1–H4_Å": 2.61, "bonded": "Si to 1 Co; H to 1 Co; Cl to 1 Co"}, "after": {"eV_against_the_top_on_the_structures_mesh": -0.03, "parting_Si1–H4_Å": 2.85, "bonded": "Si to 1 Co; H to 2 Co; Cl to 1 Co"}}, "at_the_top": {"bonds_to_the_slab_Å": {"Si1–Co(s)": [2.24], "H4–Co(s)": [1.56], "Cl5–Co(s)": [2.41]}, "own_bonds_Å": {"Si1–H2": 1.51, "Si1–H3": 1.5, "Si1–Cl5": 2.29}, "bader_charge_e": -0.37, "bader_charges_e": {"Si1": 1.82, "H2": -0.65, "H3": -0.65, "H4": -0.22, "Cl5": -0.68}, "work_function_eV": {"the_layer_alone": 4.33, "with_it": 4.48}, "wavenumbers_cm-1": "475i 73 87 113 177 283 307 398 459 634 740 934 1631 2051 2068", "to_the_nearest_spectators_Å": ["H4–H(l) 2.63", "Cl5–H(l) 3.27", "Cl5–H(l) 3.42"], "structure_Å": "Si1 0.00 0.00 2.01; H2 -0.74 0.96 2.90; H3 0.95 -0.70 2.94; H4 2.06 0.88 0.67; Cl5 -1.63 -1.61 2.09; Co(s) 0.68 0.64 -0.02; Co(s) -2.38 -2.35 -0.07; H(l) 3.99 1.21 2.42; H(l) -0.33 -4.59 2.41; H(l) -4.75 -2.86 2.69"}}, "notes": ["Some of the clean face's values are from a cell of another width."], "doubts": ["Some of these results are doubtful; see the notes after them."], "notes_on_the_results": {"doubts": ["On PET-MAD 6 of 56 starts of SiH3Cl* broke up, so it may split where it reaches the slab, as most of those starts put it in a ready hole in the layer. Its state is only the lowest that stayed whole."]}, "run_times": ["a search for a fragment's layers with the learned potential PET-MAD (228 atoms): 5,561 s on 16 vCPUs (AMD EPYC).", "anneals by molecular dynamics, and relaxations with a learned potential, and not DFT (158 atoms): 165 s on one shared H100.", "relaxations with a learned potential, and not DFT (158 atoms): 2 s on one shared H100.", "rev-vdW-DF2 relaxation of a slab in our DFT code, 4 runs (158 atoms): 248 to 273 s each on 16 vCPUs (AMD EPYC).", "rev-vdW-DF2 single point on a slab in our DFT code, with a search for lower electronic states, 3 runs (158 to 163 atoms): 77 to 3,306 s each on 16 vCPUs (AMD EPYC, Intel Xeon).", "a search for a fragment's poses with the learned potential PET-MAD (133 atoms): 544 s on 16 vCPUs (AMD EPYC).", "a search for a step's saddles with the learned potential PET-MAD, 2 runs (133 to 163 atoms): 1,229 to 2,311 s each on 16 vCPUs (AMD EPYC).", "a search for a fragment's poses among spectators with the learned potential PET-MAD (163 atoms): 1,125 s on 16 vCPUs (AMD EPYC).", "rev-vdW-DF2 search for a saddle and its ends in our DFT code, with the learned potential PET-MAD choosing the steps (163 atoms): 3,512 s on 16 vCPUs (Intel Xeon).", "r²SCAN+rVV10 single point on a slab in our DFT code, with a search for lower electronic states, 2 runs (158 to 163 atoms): 296 to 770 s each on 16 vCPUs (AMD EPYC, Intel Xeon).", "optB88-vdW single point on a slab in our DFT code, with a search for lower electronic states, 2 runs (158 to 163 atoms): 69 to 74 s each on 16 vCPUs (AMD EPYC).", "RPBE single point on a slab in our DFT code, with a search for lower electronic states, 2 runs (158 to 163 atoms): 49 to 52 s each on 16 vCPUs (AMD EPYC, Intel Xeon).", "rev-vdW-DF2 force constants of an adsorbate by finite differences in our DFT code (163 atoms): 1,621 s on 16 vCPUs (Intel Xeon)."]}